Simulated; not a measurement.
{"formula": "Zn2PdF6", "space_group": "P-31m", "property": "band gap", "method": {"name": "HSE06, without phonons or spin–orbit coupling", "program": "dft", "known_error": "In our one test on a magnet of a 4d or 5d metal HSE06's gap was about 2 eV wider than the measured one, and in 44 magnetic insulators of 3d metals it missed by 0.7 eV on average."}, "notes": ["Whether the gap is direct is judged in the zone of the magnetic cell, which is twice as large as the crystal's primitive cell and folds its bands.", "Excitations within a partly filled d shell can absorb light far below this gap.", "The remaining notes are on the crystal's structure and ground state.", "r²SCAN can choose the wrong magnetic order, or give one to a crystal that really has none."], "structure": {"cell": {"a": 5.255, "c": 4.594}, "sites": [["Zn", "2c", "1/3", "2/3", 0], ["Pd", "1b", 0, 0, 0.5], ["F", "6k", 0.3473, 0, 0.234]], "relaxed_in": "r²SCAN", "starting_structure": "a calculated one from the Alexandria database"}, "values": {"band_gap_eV": 4.14, "gap_type": "indirect", "least_direct_gap_eV": 4.23}, "ground_state": {"method": "r²SCAN", "program": "dft", "energy_above_hull_meV_per_atom": 23, "band_gap_eV": 2.32, "magnetic_order": "antiferromagnetic"}, "run_times": {"this_property": ["HSE06 single point with band energies (18 atoms, 48 k-points, bands at 3 k-points, spin-polarised): 51 s on 16 vCPUs (AMD EPYC)."]}}